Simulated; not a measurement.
{"formula": "SnO", "space_group": "P4/nmm", "property": "relaxed structure and ground state", "method": {"name": "vdW-DF2", "program": "VASP 6.6.1", "in_general": "The crystal is relaxed with density functional theory in VASP, a plane-wave PAW code, using vdW-DF2, a nonlocal van der Waals functional, with spin. DFT starts from a learned potential's guess (PET-MAD or PET-OMat) where that lies near the starting structure, and from the starting structure too where the guess goes far. A few collinear magnetic orders are tried wherever a moment survives, and the relaxation keeps the starting symmetry unless such an order lowers it. All this is at 0 K, for perfectly ordered crystals, without zero-point energy, spin–orbit coupling or a Hubbard U. VASP gives the energies, forces and stresses, and our own optimiser moves the atoms and the cell, with the stress corrected for the finite cutoff."}, "structure": {"origin_choice": 2, "cell": {"a": 3.96, "c": 5.512}, "sites": [["Sn", "2c", 0.25, 0.25, 0.2132], ["O", "2a", 0.75, 0.25, 0]], "relaxed_in": "vdW-DF2", "starting_structure": "a measured one from the Crystallography Open Database", "before_relaxation": {"space_group": "P4/nmm", "origin_choice": 2, "cell": {"a": 3.799, "c": 4.841}, "sites": [["Sn", "2c", 0.25, 0.25, 0.2369], ["O", "2a", 0.75, 0.25, 0]]}}, "values": {"volume_Å3_per_atom": 21.61, "density_g_per_cm3": 5.18, "formation_energy_eV_per_atom": -1.479, "band_gap_eV": 1.31, "least_direct_gap_eV": 1.91, "magnetic_order": "none"}, "measured": ["Measured at an unlisted temperature: a = 3.799 Å and c = 4.841 Å (Izumi, Journal of Solid State Chemistry, 1981; COD 1100021). The relaxed volume is 23.7% larger. In the measured cell, the relaxed fractional coordinates put every atom within 0.12 Å of its measured place."], "notes_on_the_results": {"notes": ["Relaxed SnO: space group P4/nmm, 4 atoms in the primitive cell, 21.61 Å³ per atom, 5.18 g/cm³", "Neighbours: Sn has 4 O at 2.30 Å [SnO₄, all to one side, with angles of 75 and 119°]. O has 4 Sn at 2.30 Å. The shortest Sn–Sn distance is 3.66 Å.", "The strongest bonds, judged by their lengths, form layers, and the shortest contact between those is Sn–Sn at 4.22 Å.", "DFT ends in this structure both from the starting structure and from a learned potential's guess.", "Formation energy: −1.479 eV per atom, from grey Sn (space group Fd-3m) and O₂ molecules.", "Magnetism: no moments survive from a start with parallel spins.", "Band gap (vdW-DF2): 1.31 eV, indirect, from Γ to M. The least direct gap is 1.91 eV, at Γ."]}, "run_times": {"this_calculation": ["VASP, vdW-DF2 single point, 2 runs (4 atoms, 64 k-points, spin-polarised, light settings): 26 to 28 s each on 16 vCPUs (AMD EPYC).", "The learned potential PET-OMat, finite-difference Hessian to precondition DFT's relaxation, 4 runs (4 atoms): 9 to 14 s each on 4 vCPUs (AMD EPYC), summing to 44 s.", "VASP, vdW-DF2 relaxation, 4 runs (4 atoms): from 43 s (64 k-points, 3 steps) to 76 s (64 k-points, 7 steps) on 16 vCPUs, summing to 4.0 min.", "VASP, vdW-DF2 single point with band energies (4 atoms, 96 k-points, bands at 78 k-points): 35 s on 16 vCPUs (AMD EPYC).", "Together these used 90 vCPU-minutes."]}}